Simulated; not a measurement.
{"formula": "Cd2PaVO6", "space_group": "R3", "property": "band gap", "method": {"name": "HSE06, without phonons or spin–orbit coupling", "program": "dft", "known_error": "In our tests on seven magnetic oxides of Ti or V, HSE06's gap was 0.9 to 2.2 eV wider than the measured one."}, "notes": ["The least direct gap is taken within one spin.", "HSE06 can hold up moments and open a false gap in a compound that is really a metal, as many with one d electron or a mixed valence are.", "HSE06 with spin–orbit coupling isn't set up here for magnets.", "Spin–orbit coupling, which is left out, may change this gap.", "Coordinates of k are in the reciprocal axes of the conventional cell.", "The remaining notes are on the crystal's structure and ground state.", "Few compounds of Pa have been made, so a missing competing phase is likelier than usual.", "r²SCAN can choose the wrong magnetic order, or give one to a crystal that really has none."], "caution": "The crystal's structure or ground state is in some doubt; see the notes after the results.", "structure": {"cell": {"a": 5.569, "c": 14.494}, "sites": [["Cd", "3a", 0, 0, 0], ["Cd", "3a", 0, 0, 0.4937], ["Pa", "3a", 0, 0, 0.2238], ["V", "3a", 0, 0, 0.7221], ["O", "9b", 0.0552, 0.3313, 0.796], ["O", "9b", 0.0673, 0.7085, 0.3027]], "relaxed_in": "r²SCAN", "starting_structure": "a calculated one from the Alexandria database"}, "values": {"band_gap_eV": 2.13, "gap_type": "indirect", "valence_top_at": "zone-boundary point k = (0, 0.5, 1)", "conduction_bottom_at": "Γ", "least_direct_gap_eV": 2.68, "least_direct_gap_at": "Γ", "band_gap_with_spin_orbit_eV": null}, "ground_state": {"method": "r²SCAN", "program": "dft", "energy_above_hull_meV_per_atom": 96, "band_gap_eV": 0.5, "band_gap_with_spin_orbit_eV": 0.49, "magnetic_order": "ferromagnetic", "kind_of_order_is_decided_in_this_method": false}, "notes_on_the_results": {"notes": ["Both edges belong to the majority spin.", "The remaining notes are on the crystal's structure and ground state.", "The magnetic order is undecided, since the lowest states are too close to rank with confidence.", "The gap depends on the order: in r²SCAN and on the same k-points, another state, with opposed spins and no net moment, has a gap that is 0.20 eV wider."]}, "run_times": {"this_property": ["HSE06 single point (10 atoms, 4×4×4 k-mesh, spin-polarised): 66 s on 16 vCPUs (Intel Xeon)."]}}